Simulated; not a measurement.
{"formula": "LaPtCuSi2", "space_group": "I-4m2", "property": "optical response and colour of a metal", "method": {"name": "r²SCAN", "program": "dft", "known_error": "In our tests on 21 metals, its reflectance near 633 nm missed the measured one by 4 percentage points in the median, but by 19 to 28 in copper, TiN and AuAl₂, and in an earlier test by 38 in VN."}, "notes": ["The spectrum is that of independent particles, without local fields or spin–orbit coupling. The free electrons' damping isn't calculated, but taken as 0.1 eV. The transitions between bands are smeared by 0.1 eV, and their lifetimes, which would smooth peaks and dips, are left out.", "A reflectance is a flat surface's at normal incidence, and the colour is that of its mirror reflection in daylight. They and ε are means over polarisations. The film is free-standing and has that mean ε, and the sunlight is AM1.5G. The sphere is far smaller than the wavelength, and a value for a range is a mean over photon energy.", "r²SCAN puts the filled d bands of Cu too high, so any transitions from them begin too low, in a true metal by some tenths of an eV. r²SCAN misplaces the f levels of La, so the transitions from or to them are unreliable.", "The lowest plasmon is taken as the first energy at which ε₁ rises through zero with an ε₂ under 2, or under 5 if that zero is sharp. The strongest peak of energy loss can lie far higher. Over 8 eV ε₁ often grazes zero, so the plasmon can be many eV wide, and another zero could have counted. Its energy hasn't been tested against measurement."], "values": {"unscreened_plasma_energy_of_free_electrons_eV": 5.12, "least_unscreened_plasma_energy_over_polarisations_eV": 4.68, "polarisation_of_plasmon_and_onset": "along c", "lowest_plasmon_eV": 14.58, "interband_onset_eV": null, "reflectance_percent": {"450 nm": 44, "550 nm": 44, "633 nm": 43, "650 nm": 45}, "permittivity_at_633_nm": {"ε1": 1.4, "ε2": 12}, "interband_ε2": {"0.5 eV": 30, "0.75 eV": 29, "1 eV": 24, "1.25 eV": 14, "1.5 eV": 14, "2 eV": 12, "3 eV": 9.9, "5 eV": 9.1}, "colour_CIELAB": {"L*": 72, "a*": -2, "b*": 0, "C*": 2}, "sunlight_absorbed_by_an_opaque_piece_percent": 45, "daylight_through_a_10_nm_film_percent": 33, "width_of_hyperbolic_range_eV": 0.0, "absorption_of_a_small_sphere_in_water_um2_per_um3": {"400 to 700 nm": 19, "700 to 1350 nm": 7.9}, "mean_interband_ε2_from_800_to_2500_nm": 22}, "structure": {"cell": {"a": 4.212, "c": 9.989}, "sites": [["La", "2a", 0, 0, 0], ["Pt", "2c", 0, 0.5, 0.25], ["Cu", "2d", 0, 0.5, 0.75], ["Si", "4e", 0, 0, 0.3769]], "relaxed_in": "r²SCAN", "starting_structure": "a calculated one from the Alexandria database"}, "ground_state": {"method": "r²SCAN", "program": "dft", "energy_above_hull_meV_per_atom": 34, "magnetic_order": "none"}, "notes_on_the_results": {"notes": ["The free electrons' plasma energy is 5.12 eV (4.7 across c and 5.9 along c). The plasmon is given for light polarised along c, where the crystal conducts best. That polarisation's ε₁ first rises through zero at 2.34 eV, but with an ε₂ of 10 that is too damped to count as a plasmon. The lowest zero that is sharp, or has little loss, is the plasmon at 14.58 eV.", "Up to 8 eV, the mean ε₂ of the transitions between bands has a local peak of 30 at 0.6 eV. For light polarised along c, the ε₂ of the transitions between bands is already over 1 at 0.3 eV, the lowest energy that is looked at, so no onset is given. A clear window, in which it stays under 1 just above the plasmon, is looked for only where the plasmon lies under 5 eV.", "At 633 nm, by axis, ε is 2.2 + 12i across c and −0.25 + 12i along c. Depending on the polarisation, it reflects 42% across c and 46% along c, a contrast of 4 points.", "The absorption of a small sphere of it in water has no strong, clear peak between 0.5 and 5 eV, but rises to 47 μm² per μm³ by 5 eV. The sphere's plasmon needs ε₁ near −3.5 and a small ε₂.", "From 1.87 eV to 2.34 eV, ε₁ is negative for one polarisation and positive for another, and that is the widest of several such stretches. But to count as hyperbolic it has to be larger in size than ε₂ in both, and no such range is 0.05 eV wide. Within that stretch it comes nearest at 2.16 eV, where ε is 5.2 + 14i across c and −0.95 + 11i along c."]}, "run_times": {"this_property": ["r²SCAN single point with independent-particle optics (5 atoms, 600 k-points, 73 bands, k·p interpolation between the k-points): 67 s on 4 vCPUs (Intel Xeon)."]}}